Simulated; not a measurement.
{"formula": "Cs2KTl3Cl6", "space_group": "C2/m", "property": "band gap", "method": {"name": "HSE06, without phonons or spin–orbit coupling, but for the values that name the coupling", "program": "dft", "known_error": "In our tests on ten halides of Tl or Pb, HSE06 without spin–orbit coupling missed the measured gap by 0.3 eV on average, either way."}, "notes": ["The change that spin–orbit coupling makes to the gap is from HSE06 made self-consistent with it.", "In our tests on five halides of Tl or Pb, HSE06's gap with the coupling was 0.4 to 1.0 eV narrower than the measured one.", "Coordinates of k are in the reciprocal axes of the conventional cell."], "caution": "The crystal's structure or ground state is in some doubt; see the notes after the results.", "values": {"band_gap_eV": 4.49, "gap_type": "indirect", "valence_top_at": "zone-boundary point k = (0.5, 0.5, 0.5)", "conduction_bottom_at": "zone-boundary point k = (1, 0, 0.5)", "least_direct_gap_eV": 4.73, "least_direct_gap_at": "zone-boundary point k = (1, 0, 0.5)", "band_gap_with_spin_orbit_eV": 4.26, "least_direct_gap_with_spin_orbit_eV": 4.49}, "structure": {"cell": {"a": 19.027, "b": 4.866, "c": 8.697, "beta": 89.77}, "sites": [["Cs", "4i", 0.3167, 0, 0.7532], ["K", "2a", 0, 0, 0], ["Tl", "2c", 0, 0, 0.5], ["Tl", "4i", 0.3429, 0, 0.2525], ["Cl", "4i", 0.1595, 0, -0.0213], ["Cl", "4i", 0.1632, 0, 0.515], ["Cl", "4i", 0.4981, 0, 0.2438]], "relaxed_in": "r²SCAN+rVV10", "starting_structure": "a calculated one from the Alexandria database"}, "ground_state": {"method": "r²SCAN+rVV10", "program": "dft", "energy_above_hull_meV_per_atom": 38, "band_gap_eV": 3.87, "band_gap_with_spin_orbit_eV": 3.63, "magnetic_order": "none"}, "notes_on_the_results": {"notes": ["The remaining notes are on the crystal's structure and ground state.", "The crystal's relaxation moved far from the starting structure."]}, "run_times": {"this_property": ["HSE06 single point with band energies, 2 runs (12 atoms): 23 s (16 k-points, bands at 5 k-points) and 23 s (10 k-points, bands at 1 k-point) on 16 vCPUs (Intel Xeon).", "HSE06+SOC single point with band energies (12 atoms, 10 k-points, bands at 1 k-point): 53 s on 16 vCPUs (Intel Xeon).", "Together these used 26 vCPU-minutes."]}}